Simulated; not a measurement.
{"film": "amorphous In–Ga oxide (In:Ga = 1:1)", "defect": "one added H", "series": "Added H atoms in amorphous In–Ga oxide (In:Ga = 1:1), from site to site", "method": "Plane-wave PAW DFT in our DFT code, at the one k-point (¼, ¼, ¼) and at the film's own fixed lattice. r²SCAN found the structures, with the middle of a smooth cutoff at 330 eV in the searches and then at 540 eV. HSE06, DD-PBE0 and HISS are single points at those structures, at 510 eV. DD-PBE0 has 1/ε∞ = 0.275 of exact exchange, by the film's calculated ε∞, and HISS is a double range-separated hybrid. An even number of electrons was relaxed without spin, and then tested for a lower magnetic state in r²SCAN, but in the hybrids only at saddles with a narrow gap. \"HSE06, relaxed\" is no single point, but has each structure converged again in HSE06. At each charge DFT relaxed starting structures about the site, and for a full shell that stayed there a learned potential proposed more. The lowest form at the site was taken, which needn't be the lowest in the cell. Where hops were searched, it then settled, step by step, into any lower minimum that it reaches with its electrons kept, either over less than 0.2 eV or, if that minimum is no hop away, by a way no higher than its lowest hop. Values are for the settled form unless they say otherwise. H was searched throughout one sphere, of radius 3.5 Å about an O, so its forms lie at different places. At +1 it's a hydroxyl. At −1 it was searched as H⁻ on metal, and separately as a hydroxyl beside two electrons that metals trap within 4.2 Å of the H, and a level takes the lower of those in each method unless it says otherwise. That second search mostly began by drawing two metals together as the O between them made way. It had no learned potential, hops or settling, so how fast its form arises is unknown, and charge 0 wasn't started from it. A hop moves an O or H by over 1.5 Å to another site, or changes what an H is bonded to. It keeps any trapped electrons at every minimum and saddle on its way, and in r²SCAN has a barrier back of at least 0.15 eV. Its barrier is r²SCAN's highest saddle over the start, with no zero-point energy or correction for images. Where it has several, those within 0.1 eV of that one were tested too, and some lower ones, as where its prefactor is large. Its rate adds the waiting time over any of them that lengthens the wait by a quarter or more in some method. An untested one may still be the slowest. A rate is along that one way, and counts no time in any minimum but the start. A hop's end may fall further. A single hop may be undone, so these aren't the activation energies of diffusion. Climbing-image nudged elastic bands (NEBs) ran towards the likeliest neighbouring minima. A saddle was sought at each hump, and any that converged was relaxed down both sides, until saddles, or NEBs with no hump, joined the two ends, or a few rounds had run. The lowest hops found are given, with each sort of end in turn. Rates are from harmonic transition-state theory with quantum modes and no thermal expansion, times Skodje and Truhlar's tunnelling factor for a parabolic barrier. A prefactor is one saddle's rate divided by exp(−barrier/kT), so it includes the zero-point energy, which the barrier leaves out. Every method's rate has r²SCAN's prefactor, in which any other mode within 15 cm⁻¹ of zero counts as 15. The modes are the whole cell's, at the lower cutoff. Structures and charges are r²SCAN's. In, Ga and Zn count as bonded to O within 2.65, 2.35 and 2.5 Å, and to H within 2.45, 2.2 and 2.25. A bond to O is broken or made if it passes that by 0.15 Å on both sides. Coordinates are in Å from the O, the vacant site, the H or the middle of two H.", "film's_making": "The film is modelled by 8 cubic, periodic and stoichiometric cells of 180 atoms, with no surface and no hydrogen of their own. A learned potential cooled each from a melt, at 10 K/ps from 1,900 to 700 K, at no pressure. r²SCAN relaxed the cells to zero pressure, though a cube keeps a shear stress of about 1 GPa, and aged them: it put a vacancy (neutral, and +2) or a proton at each O, or a hydride beside each metal atom, relaxed, undid that and relaxed again, and kept any form that was over 0.04 eV lower with no O–O or metal–metal bond. A wider search can still find lower ones. A sputtered or ALD film isn't made so, and its structure may differ.", "known_errors": "At 34 sites r²SCAN's search was repeated with twice the effort and another seed. Of their 50 lowest barriers, 37 stayed within 0.05 eV. The rest moved by a median of 24%, and three several-fold, mostly as the defect began in another form. At the full cutoff and with opposite finite differences, 12 hops' r²SCAN prefactors moved by 0.08 of a decade (root mean square; 20%), but the harmonic approximation itself wasn't tested. Converged again in cells eight times as large, in r²SCAN at the lower cutoff, 61 barriers moved by 0.10 eV (root mean square; 12% of their mean), and most where the defect rearranges the film widely. Nine more had saddles whose filled level lay over r²SCAN's conduction edge or within 0.3 eV of it, and at least four of those ionised. Even with their electrons kept at the defect, the nine fell by 25% on average (17% in HSE06 at those structures), and two by over 75%. At the same structures, 31 r²SCAN barriers differed in VASP by 0.05 eV (root mean square; 6%). Against the RPA at the same structures, 36 barriers of defects with H were on average 12% lower in r²SCAN, and 7 to 8% in HSE06 and DD-PBE0, while HISS's scattered by 12%. For 24 of bare vacancies, the root mean square difference was 5% in HSE06 and DD-PBE0, 10% in r²SCAN and 14% in HISS. ", "lab_check": "We found no measurement of single hops in a film, or of H⁻'s, so only H⁺'s long-range diffusion was tested. For H⁺ in crystalline In₂O₃, HSE06's diffusivity at 450 °C was 6 times the measured one, within our bar of 30 times, but its activation energy was 44% (0.21 eV) too high, which misses our bar of 25%. In amorphous InGaZnO₄, HSE06's diffusivity (a geometric mean of eight cells) was off from four measured ones by a factor of 12 (from the logarithms' root mean square), within the bar of 30, being about 12 times too low at 100 °C and 19 times too high at 400. Its activation energy was 54% (0.44 eV) over the slope through those four, which misses the bar of 25%, and the other methods' were 46 to 68% over. The search was widened after the first comparison, in which HSE06 had a factor of 14 and 61%. The four are from one study, by way of a later paper's figure, of films rich in H whose ratio we took to be 1:1:1, and don't lie on one line: deuterium's slope up to 200 °C is 0.89 eV, and H's from 300 °C is 1.29. In crystalline ZnO, where we set no bar as measured slopes disagree, HSE06's diffusivity at 300 °C was about 85 times two measured ones, which traps may lower. Models of films' anneals and transistors' drift that were built on like calculations have missed their tests against measurements.", "cell": {"atoms": "In36 Ga36 O108", "side_Å": 13.31, "film's_density_g/cm³": 6.02}, "site": "cell 4, site 108, an O that was chosen at random, apart from its cell's others", "charges": [{"charge": "+1", "start": {"hydrogen_is": "a hydroxyl", "hydrogen": [{"nearest_O_Å": 0.969, "next_O_Å": 2.47, "between_those_O_Å": 3.2, "nearest_O's_metals": "Ga at 1.92 Å (5 O), In at 2.21 Å (6 O), In at 2.52 Å (6 O)", "Bader_charge_e": 0.6}]}, "search": "19 relaxations at neighbouring places, 37 NEBs and 55 saddles", "hops": [{"hop": "the proton moves to another O", "saddles_on_the_way": 1, "H_moves_Å": [1.41], "film's_change": {"furthest_move": "O by 0.54 Å", "move_over_0.5_Å": "1 O", "bonds_broken": "1 In–O"}, "saddle": {"its_unstable_mode_moves_most": "H", "hydrogen": [{"nearest_O_Å": 1.163, "next_O_Å": 1.3, "between_those_O_Å": 2.42, "nearest_O's_metals": "Ga at 1.90 Å (5 O), In at 2.18 Å (6 O), In at 2.38 Å (6 O)", "Bader_charge_e": 0.61}], "atoms_within_3.5_Å_of_the_moving_H_xyz": "H 0.00 0.00 0.00; O 0.82 -0.70 0.44; O -0.80 0.49 -0.90; In -0.12 -1.94 -1.09; Ga -1.93 1.50 0.23; O -0.55 2.27 1.12; O -1.66 -2.18 0.39; In 2.77 0.31 -0.48; Ga 0.70 2.75 -0.11; O 1.86 -0.92 -1.95; O 1.66 1.90 -1.62; In 0.42 0.58 -2.91; Ga 1.66 -1.89 1.66; O 2.20 1.87 0.94; O -3.08 0.36 1.02; O -0.80 -1.30 -2.98; Ga -3.22 -1.31 0.29", "imaginary_wavenumber_cm⁻¹": 916}, "end": {"hydrogen_is": "a hydroxyl", "hydrogen": [{"nearest_O_Å": 0.995, "next_O_Å": 1.71, "between_those_O_Å": 2.67, "nearest_O's_metals": "Ga at 1.92 Å (4 O), In at 2.50 Å (7 O)", "Bader_charge_e": 0.6}]}, "end_over_the_start_eV": {"r²SCAN": 0.41, "HSE06": 0.34, "DD-PBE0": 0.34, "HISS": 0.33, "HSE06, relaxed": 0.34}, "barrier_eV": {"r²SCAN": 0.69, "HSE06": 0.67, "DD-PBE0": 0.68, "HISS": 0.72, "HSE06, relaxed": 0.68}, "barrier's_range_across_methods": {"eV": 0.05, "percent_of_their_mean": 7}, "zero-point_change_eV": -0.12, "rates": {"100 °C": {"prefactor_THz": 140.0, "log10_of_the_rate_per_second": {"r²SCAN": 4.8, "HSE06": 5.1, "DD-PBE0": 4.9, "HISS": 4.4, "HSE06, relaxed": 5.0}, "range_in_decades": 0.6, "H's_rate_over_D's": 4.8}, "250 °C": {"prefactor_THz": 38.0, "log10_of_the_rate_per_second": {"r²SCAN": 6.9, "HSE06": 7.1, "DD-PBE0": 7.0, "HISS": 6.7, "HSE06, relaxed": 7.1}, "range_in_decades": 0.4, "H's_rate_over_D's": 3.1}, "400 °C": {"prefactor_THz": 20.0, "log10_of_the_rate_per_second": {"r²SCAN": 8.1, "HSE06": 8.3, "DD-PBE0": 8.2, "HISS": 7.9, "HSE06, relaxed": 8.2}, "range_in_decades": 0.3, "H's_rate_over_D's": 2.4}}}, {"hop": "the proton moves to another O", "saddles_on_the_way": 1, "H_moves_Å": [1.51], "film's_change": {"furthest_move": "In by 0.20 Å"}, "saddle": {"its_unstable_mode_moves_most": "H", "hydrogen": [{"nearest_O_Å": 1.208, "next_O_Å": 1.3, "between_those_O_Å": 2.5, "nearest_O's_metals": "Ga at 1.87 Å (5 O), Ga at 1.87 Å (4 O)", "Bader_charge_e": 0.62}], "atoms_within_3.5_Å_of_the_moving_H_xyz": "H 0.00 0.00 0.00; O -0.52 1.09 0.07; O 0.64 -1.10 -0.28; Ga -2.14 0.80 -0.81; Ga 0.60 2.16 -0.97; O 2.14 1.32 0.14; O -1.43 -0.22 -2.17; In 2.06 0.20 1.96; Ga 1.50 -2.40 0.83; In 2.64 -0.24 -1.29; In -0.31 -2.30 -1.84; O 1.50 1.30 -2.45; O 0.28 1.03 3.02; O -3.25 -0.22 0.17; O -1.81 -2.75 -0.38; O 1.40 -1.69 2.52; O 3.25 -1.17 0.50", "imaginary_wavenumber_cm⁻¹": 1053}, "end": {"hydrogen_is": "a hydroxyl", "hydrogen": [{"nearest_O_Å": 0.98, "next_O_Å": 2.22, "between_those_O_Å": 3.05, "nearest_O's_metals": "Ga at 1.91 Å (5 O), Ga at 1.92 Å (4 O), In at 2.47 Å (6 O)", "Bader_charge_e": 0.62}]}, "end_over_the_start_eV": {"r²SCAN": 0.51, "HSE06": 0.51, "DD-PBE0": 0.52, "HISS": 0.53, "HSE06, relaxed": 0.51}, "barrier_eV": {"r²SCAN": 0.69, "HSE06": 0.73, "DD-PBE0": 0.75, "HISS": 0.84, "HSE06, relaxed": 0.73}, "barrier's_range_across_methods": {"eV": 0.15, "percent_of_their_mean": 20}, "zero-point_change_eV": -0.13, "rates": {"100 °C": {"prefactor_THz": 270.0, "log10_of_the_rate_per_second": {"r²SCAN": 5.0, "HSE06": 4.6, "DD-PBE0": 4.3, "HISS": 3.0, "HSE06, relaxed": 4.6}, "range_in_decades": 2.0, "H's_rate_over_D's": 3.8}, "250 °C": {"prefactor_THz": 77.0, "log10_of_the_rate_per_second": {"r²SCAN": 7.2, "HSE06": 6.9, "DD-PBE0": 6.7, "HISS": 5.8, "HSE06, relaxed": 6.9}, "range_in_decades": 1.4, "H's_rate_over_D's": 2.8}, "400 °C": {"prefactor_THz": 40.0, "log10_of_the_rate_per_second": {"r²SCAN": 8.4, "HSE06": 8.2, "DD-PBE0": 8.0, "HISS": 7.3, "HSE06, relaxed": 8.2}, "range_in_decades": 1.1, "H's_rate_over_D's": 2.3}}}, {"hop": "the proton moves to another O", "saddles_on_the_way": 2, "at_the_highest": "H turns on its O", "H_moves_Å": [4.37], "film's_change": {"furthest_move": "O by 0.86 Å", "move_over_0.5_Å": "1 O", "bonds_broken": "2 In–O"}, "saddle": {"its_unstable_mode_moves_most": "H", "hydrogen": [{"nearest_O_Å": 0.959, "next_O_Å": 2.01, "between_those_O_Å": 2.77, "nearest_O's_metals": "Ga at 1.87 Å (5 O), In at 2.17 Å (6 O)", "Bader_charge_e": 0.54}], "atoms_within_3.5_Å_of_the_moving_H_xyz": "H 0.00 0.00 0.00; O -0.47 -0.56 0.62; O 0.97 -0.34 -1.73; In 2.06 0.91 -0.44; In -1.55 -1.58 -0.96; Ga 0.67 -1.54 1.74; O -2.26 0.79 -1.14; O 2.31 -0.23 1.32; O 1.23 2.27 1.03; O 0.68 2.36 -1.51; In -0.55 0.97 -2.78; O -1.54 2.56 1.13; Ga -0.27 3.19 -0.01; In 1.09 1.18 2.85; O -2.85 -1.85 0.63; Ga -2.96 1.82 0.23", "imaginary_wavenumber_cm⁻¹": 412}, "end": {"hydrogen_is": "a hydroxyl", "hydrogen": [{"nearest_O_Å": 1.011, "next_O_Å": 1.6, "between_those_O_Å": 2.59, "nearest_O's_metals": "Ga at 1.89 Å (4 O), In at 2.13 Å (6 O)", "Bader_charge_e": 0.63}]}, "end_over_the_start_eV": {"r²SCAN": 0.19, "HSE06": 0.09, "DD-PBE0": 0.08, "HISS": 0.01, "HSE06, relaxed": 0.09}, "barrier_eV": {"r²SCAN": 0.78, "HSE06": 0.74, "DD-PBE0": 0.74, "HISS": 0.74, "HSE06, relaxed": 0.73}, "barrier's_range_across_methods": {"eV": 0.05, "percent_of_their_mean": 6}, "zero-point_change_eV": 0.0, "rates": {"100 °C": {"prefactor_THz": 9.0, "log10_of_the_rate_per_second": {"r²SCAN": 2.4, "HSE06": 3.0, "DD-PBE0": 3.0, "HISS": 2.9, "HSE06, relaxed": 3.1}, "range_in_decades": 0.6, "H's_rate_over_D's": 1.4}, "250 °C": {"prefactor_THz": 9.3, "log10_of_the_rate_per_second": {"r²SCAN": 5.5, "HSE06": 5.9, "DD-PBE0": 5.9, "HISS": 5.8, "HSE06, relaxed": 5.9}, "range_in_decades": 0.4, "H's_rate_over_D's": 1.4}, "400 °C": {"prefactor_THz": 9.5, "log10_of_the_rate_per_second": {"r²SCAN": 7.1, "HSE06": 7.5, "DD-PBE0": 7.5, "HISS": 7.4, "HSE06, relaxed": 7.5}, "range_in_decades": 0.3, "H's_rate_over_D's": 1.3}}}]}, {"charge": "−1", "start": {"hydrogen_is": "H on metal", "hydrogen": [{"nearest_O_Å": 2.481, "its_metals": "Ga at 1.70 Å (5 O), In at 2.00 Å (5 O)", "Bader_charge_e": -0.49}]}, "search": "22 relaxations at neighbouring places, 11 NEBs and 23 saddles", "ionising": "It can give electrons to the conduction band, as it becomes a hydroxyl. In r²SCAN the lowest such way found has its top 1.25 eV over the start. That is only an upper bound, and has no rate, since the band lies well over its true edge at this k-point. That way is lower than any hop that was found at this charge, so in r²SCAN it would probably ionise first.", "hops": [{"hop": "from H on metal to a hydroxyl", "saddles_on_the_way": 1, "H_moves_Å": [2.5], "film's_change": {"furthest_move": "In by 0.78 Å", "move_over_0.5_Å": "1 In", "bonds_broken": "1 In–O and 1 Ga–O"}, "saddle": {"its_unstable_mode_moves_most": "H", "hydrogen": [{"nearest_O_Å": 1.297, "next_O_Å": 2.64, "between_those_O_Å": 3.11, "nearest_O's_metals": "Ga at 1.81 Å (4 O), In at 2.03 Å (5 O)", "Bader_charge_e": 0.08}], "atoms_within_3.5_Å_of_the_moving_H_xyz": "H 0.00 0.00 0.00; O 1.12 0.65 0.12; Ga -1.63 0.30 0.23; Ga 1.65 -0.47 1.45; O -1.58 2.03 -0.61; O 1.59 -1.86 -1.13; O -0.86 0.11 -2.77; O -1.97 0.90 1.99; In 1.01 -0.69 -2.71; O 1.04 -2.16 1.80; In 2.06 2.09 -0.95; O -3.11 -0.42 -0.61; O 1.03 0.38 3.01; In -0.78 -3.04 1.52", "imaginary_wavenumber_cm⁻¹": 1188}, "end": {"hydrogen_is": "a hydroxyl", "hydrogen": [{"nearest_O_Å": 1.013, "next_O_Å": 1.6, "between_those_O_Å": 2.59, "nearest_O's_metals": "Ga at 1.88 Å (4 O), In at 2.11 Å (5 O)", "Bader_charge_e": 0.62}], "trapped_electrons": {"of_the_highest_filled_level": "Ga with 3 O has 22% (and gains 0.62 e), In with 4 O has 19% (and gains 0.57 e)", "closest_of_those_metals": "Ga–In at 2.70 Å, against 3.59 in the perfect film"}}, "end_over_the_start_eV": {"r²SCAN": 0.75, "HSE06": 0.63, "DD-PBE0": 0.65, "HISS": 0.76, "HSE06, relaxed": 0.62}, "barrier_eV": {"r²SCAN": 1.59, "HSE06": 1.57, "DD-PBE0": 1.59, "HISS": 1.63, "HSE06, relaxed": 1.57}, "barrier's_range_across_methods": {"eV": 0.06, "percent_of_their_mean": 4}, "zero-point_change_eV": -0.04, "rates": {"100 °C": {"prefactor_THz": 200.0, "log10_of_the_rate_per_second": {"HSE06": -6.9, "DD-PBE0": -7.2, "HISS": -7.7, "HSE06, relaxed": -7.0}, "range_in_decades": 0.8, "H's_rate_over_D's": 3.2}, "250 °C": {"prefactor_THz": 96.0, "log10_of_the_rate_per_second": {"HSE06": -1.2, "DD-PBE0": -1.3, "HISS": -1.7, "HSE06, relaxed": -1.2}, "range_in_decades": 0.6, "H's_rate_over_D's": 2.0}, "400 °C": {"prefactor_THz": 73.0, "log10_of_the_rate_per_second": {"HSE06": 2.1, "DD-PBE0": 1.9, "HISS": 1.6, "HSE06, relaxed": 2.1}, "range_in_decades": 0.5, "H's_rate_over_D's": 1.7}}, "notes": ["At the saddle, in r²SCAN, the highest filled level lies over the conduction edge or within 0.3 eV of it, so in a larger cell the band may take its electrons."]}]}], "note_on_the_runs": "A run of rough relaxations has up to four, with the time of all and the steps of the longest.", "run_times": ["rough r²SCAN relaxations of a search, in our DFT code, 11 runs (181 atoms): 157 to 652 s each on 8 vCPUs (AMD EPYC).", "rough r²SCAN bands, with their saddles and descents, in our DFT code, 48 runs (181 atoms): 226 to 3,347 s each on 8 vCPUs (AMD EPYC, Intel Xeon).", "r²SCAN saddle search and single point, in our DFT code, 5 runs (181 atoms): 327 to 1,325 s each on 8 vCPUs (AMD EPYC).", "single points in HSE06, DD-PBE0, HISS, with the search for lower states, in our DFT code, 8 runs (181 atoms): 39 to 129 s each on one H200.", "HSE06 saddle search and single point, in our DFT code, 4 runs (181 atoms): 30 to 38 s each on one H200.", "r²SCAN relaxation and single point, in our DFT code, 4 runs (181 atoms): 257 to 361 s each on 8 vCPUs (AMD EPYC).", "HSE06 relaxation and single point, in our DFT code, 4 runs (181 atoms): 23 to 37 s each on one H200.", "the whole cell's rough r²SCAN force constants, by finite differences, in our DFT code, 6 runs (181 atoms): 208 to 276 s each on one H200."]}